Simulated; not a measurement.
{"formula": "InGaP2", "space_group": "I-42d", "property": "vacancy", "of": {"defect": "P vacancy", "charge": 0}, "method": {"name": "r²SCAN supercell, relaxed in a fixed cell", "program": "dft", "known_error": "In 25 pure metals the vacancy's energy was 0.3 eV from the measured one on average and up to 1.1 eV off, and five vacancies other than O's in compounds with a gap were 0.2 to 1.1 eV too low; no alloy or metallic compound was checked, and of magnetic compounds only two oxides, whose O vacancies were 0.3 and 0.9 eV too high."}, "notes": ["It is in a supercell of 64 atoms that repeats every 11.4 Å.", "In the compound the chemical potential of P is at most its element's, and wherever it is lower, the vacancy costs less by as much.", "Only the neutral defect was calculated, though in a crystal with a gap a charged one may cost less.", "The remaining notes are on the crystal's structure and ground state.", "The gap in r²SCAN is typically 20 to 30% too narrow, by our tests."], "caution": "The crystal's structure or ground state is in some doubt; see the notes after the results.", "structure": {"cell": {"a": 5.69, "c": 11.279}, "sites": [["In", "4a", 0, 0, 0], ["Ga", "4b", 0, 0, 0.5], ["P", "8d", 0.2771, 0.25, 0.125]], "relaxed_in": "r²SCAN", "starting_structure": "a calculated one from the Alexandria database"}, "values": {"formation_energy_with_its_atom_put_in_its_element_eV": 3.34, "the_same_with_no_atom_moved_eV": 3.81, "element_as": "black P (space group Cmce; measured enthalpies usually start from red P or else from white P, which lies higher)", "change_of_net_moment_muB": 1.0}, "ground_state": {"method": "r²SCAN", "program": "dft", "energy_above_hull_meV_per_atom": 12, "magnetic_order": "none"}, "notes_on_the_results": {"notes": ["Relaxing moves the nearest atoms: 2 Ga by 0.11 Å outwards on average; 2 In by 0.40 Å inwards on average. The only distance that shortens by 0.4 Å or more, to under 3.6 Å, is In–In, from 4.01 to 3.05 Å.", "The crystal's gap in r²SCAN is 1.60 eV, and the vacancy leaves 1.0 electrons in it, about 0.9 eV above the valence band (from 0.8 to 1.5 eV in this cell). Its empty levels lie down to about 0.3 eV under the conduction band.", "A learned potential (PET-OMat) gave DFT its first guess, and found no other low minimum by pushing the atoms around this vacancy. From the undistorted crystal, DFT reached the same energy.", "The remaining notes are on the crystal's structure and ground state.", "Learned potentials relaxed some other structures of this formula and put them higher, and DFT didn't calculate them, so one may still be lower."]}, "run_times": {"this_property": ["The learned potential PET-OMat, relaxations of a supercell with a vacancy (63 atoms, 1 defect position): 30 s on 16 vCPUs (AMD EPYC).", "r²SCAN relaxation in a fixed cell, 5 runs (9 k-points): from 44 s (63 atoms, 6 steps) to 80 s (63 atoms, spin-polarised, 5 steps) on 16 vCPUs (AMD EPYC), summing to 5.0 min.", "r²SCAN single point, 6 runs (63 atoms, spin-polarised): from 42 s (9 k-points) to 54 s (16 k-points) on 16 vCPUs (AMD EPYC), summing to 4.6 min.", "r²SCAN single point, 2 runs (8 atoms): 9 s (72 k-points) and 10 s (128 k-points) on 4 vCPUs (AMD EPYC).", "Together these used 2.7 vCPU-hours.", "Its runs, timed or not, include those on the perfect crystal, but not any shared ones behind its element's energy."]}}